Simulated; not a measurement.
{"material": "amorphous SiO₂/largely crystalline HfO₂ with an oxide layer of 75% Rb and 25% Ta", "family": "dipole layers between amorphous silica and largely crystalline hafnia", "design": {"dopant": "Ta", "codopant": "Rb", "share": 75}, "added_cations_1e14_per_cm2": {"Rb": 5.44, "Ta": 1.81}, "method": "Learned potentials made this structure. NEP89 quenched the two films, and PET-MAD relaxed them, and then, with every mass set to 25 u, melted the middle of the stack at 5000 K, held it at 3200 K for 4.5 ps, cooled it to 1400 K in 9 ps and then to 100 K, and relaxed it. r²SCAN at 500 eV (PAW, Γ point, dipole correction) then relaxed it for up to 12 steps, towards 0.12 eV/Å. Atoms tagged 0 stayed where the potentials put them, and those tagged 2 moved as one body. The undoped stacks' and crystalline oxides' values were calculated beforehand in the DFT code, with the same PAW files. A threshold shift is the vacuum step of a blank, which is the same stack with a layer of HfO₂, less this stack's.", "check_against_measurements": "This method missed its check: for six elements, differences between mean shifts were 0.32 V off, where 0.25 was allowed and predicting no change gives 0.44. That supports a large change's direction, and not its size. The other quantities are unchecked. No measured shift was compared for Rb.", "limits": "There is no silicon channel, gate metal or fixed charge, and the layer was put at the interface by hand. The potentials have no explicit long-range electrostatics. PET-MAD's energies favour large dipoles more than r²SCAN's do, so it probably exaggerates differences between layers. The slab's free faces can set its gap. The melt's height is fixed by an assumed volume for each oxide, which the added thickness mostly repeats.", "note": "This is one small glass. Its step scatters from glass to glass by 0.6 to 1.2 V, depending on the layer, so only the mean of many is a prediction. A state's shares are as the DFT code divides it among the atoms, and another division would give other shares.", "zero_of_the_shifts": "The blank only adds HfO₂ to HfO₂, which should shift nothing, yet its vacuum step lies 0.26 ± 0.05 V from that of the stack with no layer, for an unknown cause. So the zero of these shifts is unsure by about that much, and those from the blank were mostly more negative than the measured ones.", "threshold_shift_of_all_cells_V": {"mean": -1.514, "standard_error": 0.102, "cells": 122, "mean_from_the_stack_with_no_layer": -1.242}, "r2SCAN": {"vacuum_step_hafnia_less_silica_eV": 0.035, "slab_gap_eV": 3.499, "highest_filled_state_shares": {"O": 0.95, "Si": 0.0, "Hf": 0.05, "Rb": 0.0, "Ta": 0.0}, "lowest_empty_state_shares": {"O": 0.37, "Si": 0.03, "Hf": 0.0, "Rb": 0.01, "Ta": 0.6}, "threshold_shift_V": -1.653, "largest_force_left_eV_per_angstrom": 0.091, "dopants": {"Rb": {"effective_coordination_number": 5.22, "oxygen_bond_angstrom": 2.899, "share_of_its_oxygens_on_Si": 0.5, "share_of_its_oxygens_on_Hf": 0.54}, "Ta": {"effective_coordination_number": 4.66, "oxygen_bond_angstrom": 1.91, "share_of_its_oxygens_on_Si": 0.4, "share_of_its_oxygens_on_Hf": 0.5}}, "Si_O_Si_bridges": 44, "oxygens_on_one_Si": 8, "O_O_bonds": 0}, "structure_from_the_learned_potentials": {"cell_angstrom": [10.5, 10.5, 30.0], "elements": "O O O O Si O Si O O O O O Si O O Si Si Si O Si Si O O O Si O Si O O Si O O O Si O O O O O Si Si O O Si O O O O O Si Si O O O O O O Si Si O Si O O O Si Si O O Si O O Si O O Hf Hf O O O O O O O O O Hf Hf O Hf O Hf Hf Hf Hf O O Hf O Hf O O O O O O O O Hf Hf O Hf Hf Hf O O O Hf O O O O O O Hf O Hf O O O O O O Hf Hf O O O Hf O O O O Hf Hf O Rb Ta O Ta Rb O O Rb Rb O Rb O O Rb O", "tags": "1011000011011110101110010000111011011111000100010111010000001110010100101121121211222112121112222122121112122222112222212112111112122121111222121111111111111111", "positions_angstrom": [[3.935, 7.636, 10.833], [8.443, 6.073, 8.006], [5.743, 5.973, 15.411], [5.205, 10.181, 12.098], [9.724, 2.888, 8.487], [2.887, 0.908, 8.192], [4.263, 3.494, 7.159], [10.034, 6.24, 5.996], [0.776, 9.273, 10.262], [3.318, 1.434, 12.742], [4.219, 4.968, 6.493], [10.291, 6.597, 10.231], [3.494, 1.806, 9.407], [5.153, 5.458, 10.384], [0.387, 5.13, 12.254], [7.697, 0.242, 6.017], [10.372, 3.737, 12.994], [8.454, 5.959, 6.373], [7.233, 1.201, 11.492], [1.883, 1.515, 11.977], [6.583, 5.118, 11.112], [3.634, 6.554, 8.354], [2.22, 6.694, 6.19], [9.062, 3.084, 12.205], [1.938, 1.7, 7.105], [7.77, 4.581, 5.782], [6.352, 8.117, 6.276], [4.83, 7.526, 6.132], [6.536, 5.394, 12.747], [5.964, 0.388, 10.856], [7.888, 5.833, 10.467], [3.028, 2.708, 6.403], [8.902, 8.809, 9.177], [9.149, 5.728, 9.432], [8.655, 2.882, 7.3], [9.02, 2.091, 9.749], [1.204, 0.089, 12.266], [6.888, 3.556, 10.792], [10.119, 3.968, 14.513], [8.109, 2.51, 11.043], [7.491, 9.409, 8.66], [9.236, 10.458, 5.573], [0.541, 7.594, 8.091], [0.542, 9.13, 11.874], [6.641, 9.567, 5.544], [3.904, 3.24, 8.752], [10.012, 4.357, 9.122], [6.59, 9.754, 9.938], [6.643, 8.289, 7.859], [3.794, 6.282, 9.941], [6.384, 6.496, 13.999], [4.78, 0.547, 14.528], [7.672, 0.173, 7.651], [9.749, 8.878, 12.677], [0.144, 10.117, 7.858], [0.609, 8.67, 5.69], [5.844, 3.1, 6.988], [0.024, 8.908, 8.939], [0.727, 7.261, 6.49], [7.322, 1.73, 5.465], [1.014, 6.201, 11.233], [2.274, 1.92, 10.468], [2.365, 5.656, 10.488], [1.306, 0.767, 5.933], [0.179, 10.134, 6.228], [4.088, 0.093, 13.191], [0.671, 2.4, 7.906], [7.689, 7.224, 14.621], [3.73, 6.478, 6.757], [7.495, 7.1, 5.73], [4.853, 1.229, 10.056], [7.357, 3.101, 6.371], [5.069, 5.447, 20.894], [10.359, 1.825, 20.879], [7.538, 7.125, 24.107], [0.987, 3.72, 20.42], [7.438, 5.189, 20.108], [8.686, 1.875, 24.535], [3.148, 9.299, 13.482], [9.012, 3.626, 22.722], [10.272, 5.432, 20.907], [0.263, 8.905, 20.793], [3.436, 5.371, 24.533], [1.038, 3.622, 22.529], [0.999, 8.874, 24.488], [1.306, 0.275, 20.429], [9.195, 1.788, 19.095], [8.688, 8.873, 24.535], [6.056, 3.655, 20.339], [6.287, 3.627, 22.522], [4.238, 8.875, 18.959], [4.019, 1.732, 19.105], [1.314, 6.938, 20.393], [7.539, 3.625, 24.109], [3.442, 8.878, 24.532], [6.246, 8.876, 24.476], [4.878, 8.877, 23.002], [10.094, 3.745, 18.885], [10.13, 8.876, 23.013], [3.441, 1.876, 24.531], [4.93, 2.002, 20.888], [3.758, 3.625, 22.714], [7.517, 2.584, 19.516], [2.204, 5.168, 20.043], [5.134, 8.598, 20.783], [3.762, 7.126, 22.722], [0.234, 0.102, 18.778], [4.878, 1.877, 23.002], [7.541, 0.124, 24.108], [0.997, 1.877, 24.49], [10.129, 1.876, 23.014], [2.291, 3.624, 24.112], [7.339, 0.061, 17.503], [0.058, 7.059, 18.779], [9.011, 7.128, 22.717], [6.241, 5.376, 24.479], [2.291, 7.125, 24.113], [6.288, 7.124, 22.52], [1.04, 7.128, 22.528], [8.517, 8.786, 17.243], [3.761, 0.128, 22.715], [4.885, 3.473, 18.733], [5.359, 0.16, 18.44], [2.296, 0.125, 24.114], [3.114, 10.376, 19.796], [6.332, 6.99, 20.41], [8.212, 5.94, 17.344], [8.177, 10.433, 19.374], [2.14, 2.2, 19.766], [0.994, 5.38, 24.48], [2.727, 7.711, 19.335], [8.684, 5.378, 24.532], [4.875, 5.375, 23.004], [6.986, 7.354, 16.643], [6.245, 1.878, 24.476], [8.23, 7.554, 19.894], [5.731, 7.396, 18.405], [9.068, 5.613, 19.1], [6.216, 9.265, 16.292], [9.014, 0.125, 22.722], [1.04, 0.124, 22.533], [6.289, 0.124, 22.522], [9.476, 8.888, 19.068], [10.125, 5.378, 23.008], [1.463, 7.639, 12.032], [0.829, 0.848, 16.032], [4.662, 0.235, 16.418], [3.451, 1.551, 17.033], [3.64, 7.604, 12.723], [7.766, 3.587, 15.862], [3.64, 9.233, 16.989], [6.255, 1.366, 16.429], [10.392, 6.797, 14.745], [3.882, 3.638, 14.527], [8.857, 1.348, 17.176], [3.558, 5.569, 17.671], [5.437, 7.638, 13.298], [1.09, 2.676, 12.717], [7.645, 9.947, 13.814], [3.1, 6.124, 13.536]]}, "structure_after_r2SCAN": {"cell_angstrom": [10.5, 10.5, 30.0], "elements": "O O O O Si O Si O O O O O Si O O Si Si Si O Si Si O O O Si O Si O O Si O O O Si O O O O O Si Si O O Si O O O O O Si Si O O O O O O Si Si O Si O O O Si Si O O Si O O Si O O Hf Hf O O O O O O O O O Hf Hf O Hf O Hf Hf Hf Hf O O Hf O Hf O O O O O O O O Hf Hf O Hf Hf Hf O O O Hf O O O O O O Hf O Hf O O O O O O Hf Hf O O O Hf O O O O Hf Hf O Rb Ta O Ta Rb O O Rb Rb O Rb O O Rb O", "tags": "1011000011011110101110010000111011011111000100010111010000001110010100101121121211222112121112222122121112122222112222212112111112122121111222121111111111111111", "positions_angstrom": [[4.076, 7.59, 10.864], [8.443, 6.073, 8.006], [6.139, 5.835, 15.442], [5.181, 10.146, 12.051], [9.724, 2.888, 8.487], [2.887, 0.908, 8.192], [4.263, 3.494, 7.159], [10.034, 6.24, 5.996], [0.826, 9.228, 10.239], [3.381, 1.375, 12.944], [4.219, 4.968, 6.493], [10.367, 6.573, 10.23], [3.541, 1.788, 9.406], [5.231, 5.418, 10.337], [0.524, 5.01, 12.164], [7.697, 0.242, 6.017], [10.443, 3.68, 12.962], [8.454, 5.959, 6.373], [7.236, 1.208, 11.494], [2.0, 1.425, 12.063], [6.659, 5.104, 11.086], [3.634, 6.554, 8.354], [2.22, 6.694, 6.19], [9.113, 3.068, 12.17], [1.938, 1.7, 7.105], [7.77, 4.581, 5.782], [6.352, 8.117, 6.276], [4.83, 7.526, 6.132], [6.633, 5.33, 12.72], [5.987, 0.375, 10.853], [7.942, 5.87, 10.467], [3.028, 2.708, 6.403], [8.906, 8.801, 9.166], [9.19, 5.747, 9.432], [8.655, 2.882, 7.3], [9.048, 2.051, 9.729], [1.431, -0.062, 12.251], [6.97, 3.556, 10.715], [10.188, 4.006, 14.455], [8.152, 2.487, 11.029], [7.491, 9.409, 8.66], [9.236, 10.458, 5.573], [0.541, 7.594, 8.091], [0.689, 9.027, 11.858], [6.641, 9.567, 5.544], [3.904, 3.24, 8.752], [10.012, 4.357, 9.122], [6.626, 9.729, 9.959], [6.643, 8.289, 7.859], [3.874, 6.265, 9.938], [6.66, 6.417, 14.016], [5.068, 0.405, 14.54], [7.672, 0.173, 7.651], [9.897, 8.8, 12.66], [0.144, 10.117, 7.858], [0.609, 8.67, 5.69], [5.844, 3.1, 6.988], [0.024, 8.908, 8.939], [0.727, 7.261, 6.49], [7.322, 1.73, 5.465], [1.111, 6.146, 11.204], [2.43, 1.872, 10.57], [2.459, 5.61, 10.452], [1.306, 0.767, 5.933], [0.179, 10.134, 6.228], [4.199, 0.019, 13.287], [0.671, 2.4, 7.906], [8.032, 7.093, 14.524], [3.73, 6.478, 6.757], [7.495, 7.1, 5.73], [4.936, 1.22, 9.979], [7.357, 3.101, 6.371], [5.823, 5.271, 20.902], [11.068, 1.646, 20.865], [8.31, 6.947, 24.114], [1.689, 3.552, 20.424], [8.158, 5.014, 20.031], [9.458, 1.698, 24.542], [3.305, 9.199, 13.622], [9.784, 3.449, 22.729], [10.981, 5.267, 20.896], [0.966, 8.73, 20.791], [4.207, 5.194, 24.54], [1.81, 3.445, 22.536], [1.771, 8.697, 24.495], [2.014, 0.109, 20.433], [9.903, 1.611, 19.073], [9.459, 8.696, 24.542], [6.797, 3.483, 20.345], [7.058, 3.45, 22.53], [4.953, 8.72, 19.005], [4.735, 1.58, 19.145], [2.018, 6.766, 20.4], [8.31, 3.448, 24.116], [4.213, 8.701, 24.539], [7.017, 8.699, 24.484], [5.649, 8.7, 23.009], [10.801, 3.574, 18.87], [10.901, 8.698, 23.02], [4.212, 1.698, 24.538], [5.685, 1.826, 20.893], [4.529, 3.448, 22.721], [8.229, 2.413, 19.452], [2.903, 4.996, 20.045], [5.893, 8.433, 20.783], [4.534, 6.948, 22.729], [0.951, -0.092, 18.772], [5.649, 1.7, 23.009], [8.313, -0.054, 24.116], [1.768, 1.699, 24.497], [10.901, 1.699, 23.021], [3.063, 3.446, 24.119], [8.026, -0.121, 17.46], [0.783, 6.902, 18.754], [9.782, 6.951, 22.724], [7.013, 5.199, 24.486], [3.063, 6.948, 24.12], [7.06, 6.946, 22.528], [1.812, 6.951, 22.535], [9.165, 8.597, 17.23], [4.533, -0.05, 22.722], [5.618, 3.308, 18.743], [6.066, 0.025, 18.414], [3.067, -0.053, 24.121], [3.834, 10.218, 19.814], [7.074, 6.809, 20.429], [8.898, 5.828, 17.31], [8.877, 10.257, 19.332], [2.862, 2.034, 19.803], [1.765, 5.202, 24.488], [3.468, 7.542, 19.398], [9.455, 5.2, 24.539], [5.646, 5.197, 23.011], [7.587, 7.194, 16.642], [7.017, 1.701, 24.483], [8.972, 7.368, 19.912], [6.434, 7.221, 18.408], [9.797, 5.45, 19.055], [6.841, 9.075, 16.285], [9.786, -0.052, 22.73], [1.811, -0.053, 22.54], [7.06, -0.053, 22.53], [10.175, 8.711, 19.066], [10.897, 5.201, 23.015], [1.603, 7.559, 11.998], [1.528, 0.511, 16.089], [5.29, 0.069, 16.436], [4.134, 1.406, 17.086], [3.861, 7.553, 12.775], [8.169, 3.438, 16.114], [4.304, 9.064, 17.026], [6.936, 1.095, 16.251], [10.755, 6.678, 14.781], [4.496, 3.572, 14.477], [9.543, 1.171, 17.153], [4.242, 5.41, 17.703], [5.656, 7.574, 13.37], [1.077, 2.518, 12.733], [7.803, 9.858, 13.722], [3.316, 6.05, 13.513]]}, "run_times": ["melt and quench of 2 cells with the learned potential PET-MAD, 64 runs (160 atoms): 2,483 to 6,581 s each on 4 vCPUs (AMD EPYC, Intel Xeon).", "r²SCAN relaxation, 122 runs (160 atoms): 119 to 1,539 s each on 16 vCPUs (AMD EPYC, Intel Xeon).", "HSE06 single point, 3 runs (160 atoms): 380 to 467 s each on 16 vCPUs (AMD EPYC)."]}